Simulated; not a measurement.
{"material": "amorphous B₀.₈P₀.₂O₁.₇ on monolayer WS₂", "family": "amorphous insulators on monolayer channels", "design": {"channel": "WS2", "host": "B", "guest": "P", "share": 0.2, "nitrogen": 0}, "what": "one cell of amorphous B₀.₈P₀.₂O₁.₇", "formula": "B37O78P9", "method": "Quenched from the melt with the learned potential PET-MAD, which also gave the vibrations, and relaxed with its cell in r²SCAN (our DFT code). The gap with vibrations is from one snapshot, so its difference from the gap at rest is noisy. A gap is at Γ. It passes over one filled level for every 20 anions, and up to as many empty ones that are spread over fewer than ten atoms. The optical permittivity is from r²SCAN in VASP.", "check_against_measurements": {"summary": "This method failed its check, against 20 barriers for holes by photoemission on MoS₂ and WS₂ of one or more layers. A change of insulator was 1.31 eV off (root mean square), where 0.5 was allowed and predicting no change gives 1.28. The values were 1.0 eV off, and the worst, one each of TiO₂ and ZnO, 2.5 eV. Three changes of channel on silica were 0.95 eV off, against 0.57. Six conduction edges by internal photoemission were from 0.4 eV too low to 1.4 eV too high. These figures are from before hydrogen was tethered to the anions in the melt. The channel's gap, which the barrier for electrons subtracts, is unchecked, as are the density, the permittivity and the bonds.", "properties": {}}, "caveats": ["By our own rule, a cell is partly crystallised if its cations' strongest Bragg peak is over half a perfect crystal's. Glassy ones have 0.15 to 0.4 of it, and some lie between.", "The hybrid's gaps of these glasses can miss those of real films by about 2 eV either way. Silica's is 9.9 eV against a measured 8.9 (Afanas'ev and Stesmans, 2000)."], "quench_ps": 13.8, "partly_crystallised": false, "density_g_cm3": 1.777, "optical_permittivity_zz": 2.001, "gap_ev": {"r2scan": 5.923, "hse06": 6.988, "dielectric_dependent_pbe0": 10.224, "dielectric_dependent_pbe0_with_vibrations": 9.755}, "cations": {"B": {"anions_around": 3.108, "median_bond_angstrom": 1.372}, "P": {"anions_around": 4.0, "median_bond_angstrom": 1.542}}, "largest_force_left_ev_angstrom": 0.056, "structure_from_learned_potential": {"lattice_angstrom": [[12.223, 0.0, 0.0], [0.0, 12.223, 0.0], [0.0, 0.0, 12.223]], "sites_fractional": [["B", 0.0508, 0.7528, 0.5895], ["B", 0.8596, 0.7746, 0.0607], ["O", 0.0241, 0.0482, 0.9051], ["B", 0.2405, 0.1293, 0.2075], ["O", 0.673, 0.174, 0.3281], ["O", 0.9368, 0.2231, 0.138], ["O", 0.364, 0.9797, 0.8062], ["B", 0.7372, 0.7242, 0.7404], ["P", 0.9176, 0.2689, 0.8323], ["O", 0.9561, 0.6082, 0.8185], ["B", 0.0892, 0.3892, 0.7556], ["O", 0.557, 0.0245, 0.2996], ["B", 0.0295, 0.899, 0.7307], ["O", 0.9214, 0.7158, 0.9869], ["O", 0.4619, 0.9691, 0.1197], ["O", 0.2111, 0.0777, 0.1036], ["B", 0.6939, 0.4307, 0.5613], ["P", 0.4793, 0.9385, 0.7747], ["O", 0.99, 0.8128, 0.8186], ["B", 0.8018, 0.9009, 0.361], ["O", 0.4561, 0.8179, 0.7331], ["O", 0.8997, 0.5298, 0.6447], ["O", 0.2331, 0.8916, 0.1633], ["O", 0.0213, 0.7907, 0.2764], ["O", 0.6888, 0.3513, 0.2417], ["P", 0.9215, 0.7199, 0.8581], ["O", 0.7268, 0.3659, 0.6491], ["O", 0.7898, 0.6923, 0.6477], ["B", 0.7213, 0.2753, 0.3162], ["O", 0.3534, 0.1557, 0.22], ["O", 0.1738, 0.6546, 0.3322], ["B", 0.9954, 0.2777, 0.0571], ["B", 0.8096, 0.5852, 0.6156], ["O", 0.0443, 0.8549, 0.6261], ["O", 0.9571, 0.2861, 0.9508], ["B", 0.1925, 0.5623, 0.3954], ["O", 0.0883, 0.3827, 0.2738], ["O", 0.5161, 0.5002, 0.7638], ["B", 0.5427, 0.4366, 0.4272], ["B", 0.9304, 0.0408, 0.8238], ["O", 0.5642, 0.4489, 0.1317], ["O", 0.8145, 0.2997, 0.3721], ["O", 0.5578, 0.8311, 0.2391], ["B", 0.4134, 0.462, 0.7765], ["O", 0.7026, 0.4893, 0.8024], ["B", 0.5835, 0.9965, 0.9535], ["O", 0.5242, 0.4227, 0.3174], ["B", 0.2087, 0.9716, 0.0822], ["O", 0.1372, 0.9302, 0.7797], ["O", 0.5937, 0.7511, 0.417], ["O", 0.3095, 0.0047, 0.5231], ["O", 0.1841, 0.3504, 0.7977], ["O", 0.3344, 0.4445, 0.6963], ["B", 0.8943, 0.0713, 0.3424], ["O", 0.0872, 0.3265, 0.0892], ["B", 0.5127, 0.7152, 0.481], ["O", 0.6898, 0.5879, 0.0729], ["O", 0.4048, 0.1675, 0.8514], ["O", 0.6791, 0.9599, 0.013], ["B", 0.1201, 0.3055, 0.1978], ["B", 0.882, 0.1279, 0.1415], ["B", 0.2814, 0.4001, 0.7885], ["O", 0.956, 0.9878, 0.729], ["B", 0.4323, 0.1772, 0.1473], ["O", 0.3064, 0.1283, 0.6888], ["B", 0.5855, 0.1317, 0.2707], ["B", 0.7115, 0.6597, 0.1557], ["O", 0.2167, 0.0433, 0.2988], ["O", 0.5398, 0.9168, 0.89], ["O", 0.0462, 0.6609, 0.6465], ["O", 0.0035, 0.3101, 0.7524], ["O", 0.1711, 0.2178, 0.2312], ["O", 0.5464, 0.0036, 0.7003], ["O", 0.3595, 0.422, 0.8692], ["O", 0.6545, 0.6661, 0.25], ["O", 0.2938, 0.5265, 0.4169], ["O", 0.6283, 0.387, 0.4816], ["O", 0.9409, 0.1539, 0.3973], ["O", 0.7968, 0.7418, 0.8363], ["O", 0.7969, 0.7315, 0.1376], ["O", 0.5309, 0.7095, 0.5905], ["B", 0.6106, 0.5111, 0.0529], ["O", 0.8705, 0.0667, 0.2334], ["P", 0.2577, 0.9287, 0.2836], ["B", 0.5927, 0.4071, 0.2307], ["P", 0.1039, 0.7594, 0.357], ["O", 0.6296, 0.7416, 0.7541], ["O", 0.4127, 0.2013, 0.0406], ["O", 0.4141, 0.6774, 0.439], ["P", 0.1028, 0.3731, 0.4042], ["P", 0.8011, 0.9792, 0.9962], ["O", 0.2206, 0.0987, 0.8641], ["O", 0.3831, 0.9122, 0.3049], ["O", 0.8331, 0.983, 0.8779], ["O", 0.1041, 0.5006, 0.429], ["O", 0.1909, 0.3075, 0.4487], ["O", 0.1759, 0.9323, 0.9813], ["O", 0.7385, 0.8323, 0.3245], ["O", 0.8867, 0.153, 0.8069], ["O", 0.5565, 0.102, 0.9584], ["B", 0.749, 0.4009, 0.7518], ["B", 0.597, 0.4986, 0.8414], ["O", 0.8651, 0.8899, 0.0584], ["O", 0.5386, 0.1876, 0.189], ["P", 0.4914, 0.9362, 0.2312], ["O", 0.8334, 0.091, 0.0471], ["B", 0.3289, 0.0964, 0.8008], ["O", 0.2022, 0.8495, 0.3648], ["B", 0.5397, 0.7562, 0.6885], ["B", 0.9959, 0.5725, 0.701], ["B", 0.3085, 0.0649, 0.6034], ["B", 0.4558, 0.1572, 0.9478], ["O", 0.9843, 0.3394, 0.4433], ["O", 0.4729, 0.5002, 0.4841], ["O", 0.0648, 0.7432, 0.4743], ["O", 0.0763, 0.4901, 0.7214], ["O", 0.7298, 0.5355, 0.5529], ["B", 0.913, 0.263, 0.4032], ["O", 0.8141, 0.3395, 0.823], ["P", 0.1414, 0.0047, 0.8794], ["O", 0.8652, 0.9758, 0.3998], ["B", 0.6284, 0.763, 0.3094], ["B", 0.3925, 0.5689, 0.4456], ["O", 0.5726, 0.4994, 0.9485]]}, "structure_after_r2scan": {"lattice_angstrom": [[12.469, -0.318, -0.13], [-0.318, 12.706, 0.649], [-0.13, 0.649, 11.402]], "sites_fractional": [["B", 0.0318, 0.7595, 0.5867], ["B", 0.8313, 0.7941, 0.0523], ["O", 0.031, 0.043, 0.8895], ["B", 0.2641, 0.1218, 0.2167], ["O", 0.6811, 0.1638, 0.3648], ["O", 0.9617, 0.2133, 0.1322], ["O", 0.365, 0.9965, 0.8109], ["B", 0.7025, 0.7343, 0.7247], ["P", 0.9357, 0.2681, 0.8098], ["O", 0.9157, 0.6235, 0.8242], ["B", 0.0606, 0.4434, 0.7323], ["O", 0.5781, 0.0178, 0.3177], ["B", 0.0337, 0.905, 0.7169], ["O", 0.8711, 0.7263, 0.9808], ["O", 0.4838, 0.9813, 0.1229], ["O", 0.2269, 0.0813, 0.1061], ["B", 0.6659, 0.3914, 0.5773], ["P", 0.4722, 0.956, 0.7719], ["O", 0.9846, 0.819, 0.8183], ["B", 0.7931, 0.905, 0.3944], ["O", 0.4391, 0.8411, 0.7397], ["O", 0.8506, 0.5316, 0.6598], ["O", 0.256, 0.8984, 0.1728], ["O", 0.0467, 0.7955, 0.2971], ["O", 0.7126, 0.3396, 0.2693], ["P", 0.896, 0.7365, 0.8449], ["O", 0.7059, 0.3244, 0.6689], ["O", 0.702, 0.6446, 0.6734], ["B", 0.7285, 0.2641, 0.3607], ["O", 0.3772, 0.143, 0.2271], ["O", 0.188, 0.6548, 0.3416], ["B", 0.0282, 0.2617, 0.0446], ["B", 0.7498, 0.5594, 0.6368], ["O", 0.0539, 0.8576, 0.6138], ["O", 0.0001, 0.2673, 0.9264], ["B", 0.2017, 0.5495, 0.3794], ["O", 0.1077, 0.3555, 0.2693], ["O", 0.5149, 0.449, 0.7674], ["B", 0.5406, 0.4108, 0.4134], ["B", 0.9493, 0.0517, 0.7911], ["O", 0.628, 0.4324, 0.1092], ["O", 0.8131, 0.2818, 0.4362], ["O", 0.5706, 0.8382, 0.2548], ["B", 0.4072, 0.4483, 0.769], ["O", 0.6849, 0.4046, 0.8498], ["B", 0.5889, 0.015, 0.9422], ["O", 0.5439, 0.4149, 0.293], ["B", 0.2233, 0.98, 0.0875], ["O", 0.1392, 0.9325, 0.7734], ["O", 0.5813, 0.7466, 0.4513], ["O", 0.3375, 0.9976, 0.5196], ["O", 0.158, 0.4088, 0.768], ["O", 0.3338, 0.4634, 0.6745], ["B", 0.884, 0.0761, 0.3513], ["O", 0.1219, 0.3037, 0.0795], ["B", 0.4921, 0.6986, 0.5012], ["O", 0.6596, 0.6204, 0.0859], ["O", 0.4015, 0.1808, 0.8381], ["O", 0.6907, 0.9883, 0.9944], ["B", 0.1491, 0.285, 0.1996], ["B", 0.8937, 0.1279, 0.1343], ["B", 0.2633, 0.4327, 0.7678], ["O", 0.9677, 0.9922, 0.7008], ["B", 0.4556, 0.1754, 0.1517], ["O", 0.3192, 0.1361, 0.659], ["B", 0.602, 0.1264, 0.293], ["B", 0.6901, 0.6825, 0.1713], ["O", 0.2382, 0.0296, 0.3145], ["O", 0.5389, 0.9327, 0.893], ["O", 0.9475, 0.6972, 0.627], ["O", 0.9781, 0.3624, 0.7272], ["O", 0.2056, 0.2068, 0.247], ["O", 0.5343, 0.0235, 0.6839], ["O", 0.3367, 0.4247, 0.8628], ["O", 0.6481, 0.6747, 0.2803], ["O", 0.299, 0.508, 0.38], ["O", 0.6111, 0.351, 0.4851], ["O", 0.9382, 0.1571, 0.3947], ["O", 0.7896, 0.7766, 0.7858], ["O", 0.7668, 0.7639, 0.142], ["O", 0.4688, 0.7122, 0.6149], ["B", 0.6246, 0.5279, 0.0452], ["O", 0.8599, 0.0696, 0.2344], ["P", 0.2816, 0.924, 0.3019], ["B", 0.6273, 0.3939, 0.2251], ["P", 0.129, 0.7511, 0.3777], ["O", 0.6151, 0.7927, 0.7236], ["O", 0.4378, 0.2075, 0.0355], ["O", 0.4171, 0.643, 0.4397], ["P", 0.1129, 0.3592, 0.4077], ["P", 0.8101, 0.0004, 0.9714], ["O", 0.2205, 0.1049, 0.8386], ["O", 0.4048, 0.9104, 0.3226], ["O", 0.8377, 0.0195, 0.8433], ["O", 0.1128, 0.4849, 0.4093], ["O", 0.1944, 0.3035, 0.4783], ["O", 0.183, 0.9435, 0.9852], ["O", 0.7402, 0.8266, 0.3681], ["O", 0.9442, 0.1683, 0.7512], ["O", 0.5613, 0.1153, 0.9373], ["B", 0.7327, 0.3416, 0.7805], ["B", 0.5936, 0.4606, 0.8508], ["O", 0.863, 0.9022, 0.0336], ["O", 0.5589, 0.1865, 0.2014], ["P", 0.5101, 0.9397, 0.2443], ["O", 0.8575, 0.098, 0.0279], ["B", 0.3321, 0.1077, 0.7845], ["O", 0.2317, 0.8345, 0.3883], ["B", 0.5099, 0.7805, 0.6891], ["B", 0.9393, 0.5968, 0.6974], ["B", 0.3287, 0.0669, 0.5847], ["B", 0.4638, 0.1664, 0.9354], ["O", 0.9939, 0.3293, 0.4467], ["O", 0.4687, 0.4661, 0.4631], ["O", 0.0998, 0.7182, 0.5067], ["O", 0.0391, 0.5438, 0.7065], ["O", 0.6817, 0.4977, 0.5733], ["B", 0.9153, 0.2547, 0.4264], ["O", 0.8184, 0.2873, 0.8381], ["P", 0.146, 0.0084, 0.8679], ["O", 0.8512, 0.9849, 0.4246], ["B", 0.6255, 0.7631, 0.3395], ["B", 0.3958, 0.5397, 0.4273], ["O", 0.5874, 0.5321, 0.9304]]}, "run_times": ["r²SCAN and HSE06 on the channel in our DFT code, 2 runs (3 to 12 atoms): 22 to 28 s each on 16 vCPUs (AMD EPYC, Intel Xeon).", "melt, quench and vibrations of the glass with PET-MAD, 6 runs (124 atoms): 1,064 to 1,942 s each on 4 vCPUs (Intel Xeon).", "r²SCAN relaxation of the glass in our DFT code, 6 runs (124 atoms): 402 to 714 s each on 16 vCPUs (AMD EPYC).", "levels of the glass in our DFT code, once with HSE06 and twice with dielectric-dependent PBE0, 6 runs (124 atoms): 261 to 465 s each on 16 vCPUs (AMD EPYC, Intel Xeon).", "melt and quench of the film with PET-MAD, 16 runs (147 atoms): 931 to 3,254 s each on 4 vCPUs (AMD EPYC, Intel Xeon).", "relaxation of the sheet on the film with PET-MAD and D3, 16 runs (183 atoms): 341 to 824 s each on 4 vCPUs (AMD EPYC, Intel Xeon).", "r²SCAN+rVV10 relaxation of the stack in our DFT code, 16 runs (183 atoms): 63 to 159 s each on 16 vCPUs (AMD EPYC)."]}